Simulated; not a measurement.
{"formula": "Ca6Mg5Sn", "space_group": "Cmmm", "property": "plasma frequency and Fermi velocity", "method": {"name": "r²SCAN", "program": "The DFT code and BoltzTraP2 26.3.1", "known_error": "In our tests on 28 metals, its plasma frequencies missed the measured ones by 13% in the median and were mostly too high, most of all in the magnets Fe and FeSn, at 1.7 and 2.6 times the measured."}, "notes": ["BoltzTraP2 interpolated the bands from 4632 irreducible k-points. The sums over the Fermi surface are at 300 K, without spin–orbit coupling. The plasma frequency is Drude's, unscreened. All electrons are taken to have one mean free path λ, which isn't calculated. Correlations that make electrons heavier are left out."], "structure": {"cell": {"a": 5.556, "b": 16.778, "c": 7.81}, "sites": [["Ca", "4k", 0, 0, 0.2582], ["Ca", "8n", 0, 0.3379, 0.2525], ["Mg", "2b", 0.5, 0, 0], ["Mg", "4i", 0, 0.1676, 0], ["Mg", "4j", 0, 0.1757, 0.5], ["Sn", "2c", 0.5, 0, 0.5]], "relaxed_in": "r²SCAN", "starting_structure": "a calculated one from the Alexandria database"}, "values": {"plasma_frequency_eV": 3.66, "rms_fermi_velocity_1e5_m_per_s": 5.01, "resistivity_times_mean_free_path_1e-16_ohm_m2": 20.0, "lowest_plasma_frequency_eV": 3.22, "highest_plasma_frequency_eV": 3.99, "resistivity_times_mean_free_path_along_best_axis_1e-16_ohm_m2": 16.6, "resistivity_times_mean_free_path_along_worst_axis_1e-16_ohm_m2": 25.1}, "ground_state": {"method": "r²SCAN", "program": "dft", "energy_above_hull_meV_per_atom": 58, "magnetic_order": "none"}, "notes_on_the_results": {"notes": ["The plasma frequency is 3.99 eV along a, 3.71 along b and 3.22 along c, with a root mean square of 3.66. On their own k-mesh, these sums have 0.62 states per eV and atom at the Fermi level.", "The resistivity times λ is 16.6 × 10⁻¹⁶ Ω m² along a, 20.1 along b and 25.1 along c, with a harmonic mean of 20.0."]}, "run_times": {"this_property": ["r²SCAN single point with band energies, 13 runs (12 atoms, 144 k-points): from 12 s (bands at 45 k-points) to 1.7 min (bands at 1,734 k-points) on 16 vCPUs, summing to 9.1 min.", "BoltzTraP2, band interpolation and Boltzmann transport, 5 runs (12 atoms): from 3 s (9 bands, 45 irreducible k-points) to 16 s (8 bands, 1,734 irreducible k-points) on 4 vCPUs (Intel Xeon), summing to 33 s.", "BoltzTraP2, band interpolation and Boltzmann transport (12 atoms, 8 bands, 4,632 irreducible k-points): 81 s on 32 vCPUs (AMD EPYC).", "Together these used 3.2 vCPU-hours."]}}